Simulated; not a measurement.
{"formula": "Ba2Cu2CoAmO7", "space_group": "Pmm2", "property": "relaxed structure and formation energy", "method": {"name": "r²SCAN+U (U = 3 eV on Cu and 2.3 eV on Co)", "program": "dft", "known_error": "On oxides, oxysalts and halides of mono- and divalent Cu in our tests, each left out of the fit of its elements' energies, it missed measured formation enthalpies by 0.02 eV per atom on average. Its competing phases and elements may have used any of our builds. Put on one zero, their energies agreed within 0.13 meV per atom in nine of ten, but about one magnetic run in fifty ended in another state."}, "notes": ["DFT took every step of the relaxation. No distortion of lower symmetry was looked for, except any that an order of spins or orbitals brings, so the crystal may be unstable against one.", "The values with spin–orbit coupling rest on a further run, with no atom moved and the spins started along c. All the others leave it out. With Pa to Cm we haven't tested the coupling's effect on the formation energy against measurement, and it can differ much between functionals and between programs.", "The hull is built from a list of measured and predicted phases of these elements, in the same method. Most of those were relaxed by a learned potential and then loosely by DFT, which in a few left the potential's cell as it was.", "The energies of the metals with a U, and of O₂, F₂ and Cl₂, each have a shift that is fitted to measured formation enthalpies.", "The density takes Am's mass number as 243.", "A label such as O1 counts that element's sites, in the structure's order.", "Our list of phases has no other structure of this formula, so none was compared.", "Nearly all the compounds of Am from which the hull is built are copies of like elements' compounds, so a missing competing phase is likelier than usual.", "A partly filled 5f shell has several states in r²SCAN, and a calculation can end in one that is up to 0.1 eV per atom above the lowest, with another gap and another ranking of the magnetic orders. An order of the 5f electrons can distort a crystal far more here than it really does: in our tests it strained a cubic one by 3.5%. In our tests against measurement, r²SCAN bound trivalent americium too weakly, by about 0.8 eV for each Am atom, and tetravalent by 0.4. So it can make americium divalent where it really isn't.", "The moments on americium are the spins alone, without the orbital moment. In trivalent americium, the usual kind, the orbital moment cancels the spin, so americium may really have no moment.", "Americium has no stable isotope, so this crystal is radioactive.", "r²SCAN+U can choose the wrong magnetic order, or give one to a crystal that really has none."], "caution": "Some of these results are doubtful; see the notes after them.", "structure": {"cell": {"a": 3.92, "b": 11.684, "c": 3.868}, "sites": [["Ba", "2g", 0, 0.1814, 0], ["Cu", "2h", 0.5, 0.3523, 0.4993], ["Co", "1c", 0.5, 0, 0.5007], ["Am", "1b", 0, 0.5, 0.0062], ["O", "1a", 0, 0, 0.5019], ["O", "2g", 0, 0.3782, 0.5052], ["O", "2h", 0.5, 0.1567, 0.4999], ["O", "2h", 0.5, 0.375, 0.0019]], "relaxed_in": "r²SCAN+U (U = 3 eV on Cu and 2.3 eV on Co)", "before_relaxation": {"source": "a guess, made by putting other elements into another crystal's structure, with its cell estimated from like compounds, by learned potentials and a fit to DFT's volumes", "space_group": "Pmmm", "cell": {"a": 3.862, "b": 3.879, "c": 11.844}, "sites": [["Ba", "2q", 0, 0, 0.1861], ["Cu", "2t", 0.5, 0.5, 0.3605], ["Co", "1f", 0.5, 0.5, 0], ["Am", "1c", 0, 0, 0.5], ["O", "1b", 0.5, 0, 0], ["O", "2r", 0, 0.5, 0.3727], ["O", "2s", 0.5, 0, 0.373], ["O", "2t", 0.5, 0.5, 0.1503]]}}, "values": {"formation_energy_eV_per_atom": -2.076, "energy_above_hull_meV_per_atom": 58, "band_gap_eV": 0.0, "states_at_fermi_level_per_eV_per_atom": 0.12, "unenhanced_sommerfeld_coefficient_mJ_per_K2_per_mol_of_atoms": 0.29, "density_g_per_cm3": 7.65, "volume_Å3_per_atom": 13.63, "magnetic_order": "antiferromagnetic", "kind_of_order_is_decided_in_this_method": false, "net_moment_μB_per_formula_unit": 0.0, "formation_energy_with_spin_orbit_eV_per_atom": -2.095, "band_gap_with_spin_orbit_eV": 0.0, "states_at_fermi_level_with_spin_orbit_per_eV_per_atom": 0.19, "dimensions_of_bonding": 3, "is_polar": false, "nearest_neighbours_Å": {"Co–O": 1.83, "Cu–O": 1.94, "Am–O": 2.4, "Ba–O": 2.77}, "neighbours": {"Ba": "10 O at 2.77 to 3.02 Å", "Cu": "5 O (4 at 1.94 to 1.98 and 1 at 2.29 Å) [CuO₅ square pyramid]", "Co": "4 O (2 at 1.83 and 2 at 1.96 Å) [CoO₄ square]", "Am": "8 O (4 at 2.40 and 4 at 2.44 Å) [AmO₈ cube]", "O1": "2 Co at 1.96 Å (180° apart) and 4 Ba (2 at 2.86 and 2 at 2.87 Å)", "O2 and O4": "2 Cu at 1.94 to 1.98 Å (162 to 164° apart), 2 Am at 2.40 to 2.44 Å and 2 Ba at 2.99 to 3.02 Å", "O3": "1 Co at 1.83 Å, 1 Cu at 2.29 Å (Co–O–Cu 180°) and 4 Ba at 2.77 Å"}, "shortest_distances_of_other_pairs_Å": {"Cu–Am": 3.23, "Ba–Cu": 3.4, "Cu–Cu": 3.45, "Ba–Co": 3.47, "Ba–Am": 3.72, "Ba–Ba": 3.87, "Co–Co": 3.87, "Am–Am": 3.87}, "lowest_mixture_of_other_formulas": [{"formula": "BaAmO3", "space_group": "R-3c", "share_of_atoms": 0.385, "formation_energy_eV_per_atom": -3.169, "structure_is_by_analogy": true}, {"formula": "CuCoO2", "space_group": "R-3m", "share_of_atoms": 0.308, "formation_energy_eV_per_atom": -1.059, "structure_is_from": "the Materials Project"}, {"formula": "BaCuO2", "space_group": "Cmcm", "share_of_atoms": 0.308, "formation_energy_eV_per_atom": -1.914, "structure_is_from": "the Materials Project"}], "energy_above_that_mixture_meV_per_atom": 58}, "notes_on_the_results": {"notes": ["The states at the Fermi level are averaged over about 0.1 eV. Its bands overlap so little that this average may be what gives it most of them, so they and the Sommerfeld coefficient are only rough.", "The crystal's structure is within 0.1 Å of space group Pmmm.", "The crystal's relaxation began in space group Pmmm with 13 atoms in the primitive cell, and didn't keep that symmetry.", "Through its 10 O, Ba shares faces with 4 Ba, 4 Cu and 1 Am, edges with 1 Ba and 4 Co, and corners with 6 Ba and 4 Am. Through its 5 O, Cu shares faces with 4 Ba, edges with 4 Am, and corners with 4 Cu (Cu–O–Cu 162 to 164°) and 1 Co. Through its 4 O, Co shares edges with 8 Ba, and corners with 2 Cu and 2 Co (Co–O–Co 180°). Through its 8 O, Am shares faces with 2 Ba, edges with 8 Cu and 4 Am, and corners with 8 Ba.", "The formation energy is relative to bcc Ba, Cu's fitted energy, Co's fitted energy, distorted double hcp Am (antiferromagnetic in r²SCAN, unlike the real metal) and O₂'s fitted energy.", "The magnetic order is undecided, since the lowest states are too close to rank with confidence.", "Occupations of the d shells' natural orbitals, out of 1 for each spin, with U = 2.3 eV on Co and 3 eV on Cu: Cu, majority 1.00 × 3, 0.98 × 2 and minority 1.00 × 2, 0.99, 0.97, 0.43; Co, majority 1.00 × 3, 0.96, 0.76 and minority 0.99, 0.93, 0.34, 0.14, 0.12.", "The electrons with a U may settle in several states, and this is the lowest that a search found in this cell. The orbitals with a U have less symmetry than the starting structure, and the atoms were free to follow.", "Any gap is under 0.05 eV, as the valence and conduction bands touch or nearly do. r²SCAN puts the filled 5f levels of americium too high and the empty ones too low, which can close a gap.", "With spin–orbit coupling any gap is at most 0.02 eV.", "The crystal comes out as a metal with its U, which suits insulators: a U favours moments, and an order of charges or orbitals that would open a gap can be missed."]}, "run_times": {"relaxation_and_ground_state": ["r²SCAN+U single point, 15 runs (spin-polarised): from 32 s (13 atoms, 50 k-points) to 2.8 min (13 atoms, 112 k-points, light settings) on 4 vCPUs, summing to 22 min.", "r²SCAN+U single point, 13 runs (26 atoms, 56 k-points, spin-polarised, light settings): 25 to 87 s each on 16 vCPUs, summing to 10 min.", "r²SCAN+U single point (26 atoms, 384 k-points, spin-polarised): 30 min on 32 vCPUs (Intel Xeon).", "r²SCAN+U search for the lowest filling of the orbitals, 2 runs (spin-polarised, light settings): 45 s (26 atoms, 6 k-points) and 5.3 min (13 atoms, 18 k-points) on 4 vCPUs (Intel Xeon).", "r²SCAN+U relaxation, 9 runs (spin-polarised): from 3.6 min (13 atoms, 200 k-points, 9 steps) to 77 min (26 atoms, 384 k-points, 8 steps) on 16 vCPUs (Intel Xeon), summing to 3.6 h.", "r²SCAN+U relaxation, 2 runs (26 atoms, spin-polarised): 2.5 h (384 k-points, 6 steps) and 4.3 h (100 k-points, 31 steps) on 32 vCPUs (Intel Xeon).", "r²SCAN+U relaxation, with its SCF unconverged, 2 runs (26 atoms, 100 k-points, spin-polarised): 27 min (9 steps) and 37 min (10 steps) on 16 vCPUs (Intel Xeon).", "r²SCAN+U relaxation, with its SCF unconverged (26 atoms, 384 k-points, spin-polarised): 21 min on 32 vCPUs (Intel Xeon).", "r²SCAN+U relaxation, unfinished (26 atoms, 100 k-points, spin-polarised): 5.0 h on 32 vCPUs (Intel Xeon).", "r²SCAN+U single point with band energies, 3 runs (26 atoms, 384 k-points, spin-polarised): from 7.2 min (bands at 78 k-points) to 14 min (bands at 203 k-points) on 16 vCPUs (Intel Xeon), summing to 28 min.", "r²SCAN+U single point with density of states (26 atoms, 48 k-points, 384-point k-mesh for the density of states, spin-polarised): 3.1 min on 16 vCPUs (Intel Xeon).", "r²SCAN+U+SOC single point with density of states (26 atoms, 48 k-points, 384-point k-mesh for the density of states): 24 min on 16 vCPUs (Intel Xeon).", "r²SCAN+U+SOC single point with band energies (26 atoms, 48 k-points, bands at 16 k-points): 12 min on 16 vCPUs (Intel Xeon).", "Together these used 502 vCPU-hours."]}}